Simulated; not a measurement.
{"formula": "Ba2PdIr3O12", "space_group": "R-3m", "property": "orbital make-up of the electronic states", "method": {"name": "r²SCAN, with Löwdin's projections of the states", "program": "our DFT code", "known_error": "In our tests on 61 crystals, our DFT code and VASP agreed within 0.05 eV on a centre and 1 point on a share nine times in ten, but another choice of orbitals often changes a share by 10 to 60% of itself, and typically moves a centre by 0.1 eV, or by 0.3 for an early metal's d and 0.7 for a metal's p."}, "notes": ["Our DFT code projects the states on free atoms' orbitals, made orthogonal by Löwdin's method, and our own script averages over energy, so counts and shares are approximate.", "A shell's centre is the mean energy of the middle 80% of its filled states, over all its element's atoms, and its marks are the means around their 10% and 90% points. Its count includes its share of the bonds, so a formally empty shell has one too.", "What a shell has below the lowest energy that is counted, as in the 2s bands of N, O and F, is left out, so its count can be short.", "Energies are from the Fermi level, and states are counted down to −12 eV, or −17 for Ba 5p. A shell may have gaps between its marks, so its centre is a mean and needn't be a level. Weight in a distant band can pull a mark far out, and the centre too.", "Densities of states are of both spins, and are converged to about 5%, except beside narrow peaks and in dips. Those at the Fermi level are averaged over about 0.1 eV, so beside a steep edge they take in its tail.", "The rest of the states lies in shells that aren't named, such as most elements' outer s, or in no orbital, as between the atoms. Most metals' empty p shells aren't projected on, so their neighbours' counts and shares take in part of that weight.", "The empty d shell of Ba is projected on for the shares, and not for the counts.", "The d shell of Ba is wide enough to take in part of the neighbours' states, so its weight at the Fermi level can be too high.", "These states are calculated without spin–orbit coupling, which would split Ba 5p and Ir 5d.", "The remaining notes are on the crystal's structure and ground state.", "Without a U, r²SCAN can turn an insulating oxide or halide with moments into a metal.", "The magnetic orders were compared without spin–orbit coupling, which is strong on Ir, and can change which is lowest.", "r²SCAN can give a metal moments that are too large, or that the real one lacks, and can choose the wrong order."], "caution": "The crystal's structure or ground state is in some doubt; see the notes after the results.", "structure": {"cell": {"a": 7.114, "c": 16.777}, "sites": [["Ba", "6c", 0, 0, 0.3827], ["Pd", "3a", 0, 0, 0], ["Ir", "9d", 0.5, 0, 0.5], ["O", "18h", 0.1398, 0.8602, 0.1832], ["O", "18h", 0.1451, 0.8549, 0.9452]], "relaxed_in": "r²SCAN", "starting_structure": "a calculated one from the Alexandria database"}, "values": {"filled_shells": {"Ba 5p": {"electrons_per_atom": 5.9, "centre_eV": -12.41, "lower_mark_eV": -12.6, "upper_mark_eV": -12.3}, "Pd 4d": {"electrons_per_atom": 7.9, "centre_eV": -3.84, "lower_mark_eV": -7.0, "upper_mark_eV": -1.3}, "Ir 5d": {"electrons_per_atom": 6.2, "centre_eV": -4.49, "lower_mark_eV": -7.7, "upper_mark_eV": -0.4}, "O 2p": {"electrons_per_atom": 4.9, "centre_eV": -3.75, "lower_mark_eV": -7.2, "upper_mark_eV": -1.1}}, "states_at_the_fermi_level_per_eV_per_atom": 0.29, "mean_states_per_eV_per_atom_in_ranges_from_the_fermi_level": {"−1.5 to 0 eV": 0.53, "−0.3 to 0 eV": 0.58, "0 to 0.3 eV": 0.32, "0 to 1.5 eV": 0.26}, "shares_at_the_fermi_level_percent": {"O 2p": 50, "Ir 5d": 43, "Ba 5d": 2, "Pd 4d": 2, "the rest": 2}, "states_at_the_fermi_level_per_eV_per_atom_of_its_element": {"Ba 5d": 0.056, "Pd 4d": 0.11, "Ir 5d": 0.75, "O 2p": 0.22}}, "ground_state": {"method": "r²SCAN", "program": "our DFT code", "energy_above_hull_meV_per_atom": 35, "magnetic_order": "ferrimagnetic"}, "notes_on_the_results": {"notes": ["Within 1.5 eV of the Fermi level the density of states, per eV and atom and averaged over about 0.1 eV, is highest (0.81) at −0.30 eV. It stays above half of that from −0.88 to −0.08 eV. Within 1.5 eV of the Fermi level it is lowest (0.000) at +1.35 eV.", "The remaining notes are on the crystal's structure and ground state.", "In its magnetic order, a distortion strains the crystal by up to 0.3% and shifts atoms by up to 0.07 Å, which is averaged out in the structure that is given.", "Spin–orbit coupling takes the ground state's density of states at the Fermi level from 0.29 to 0.37 per eV per atom.", "Spin–orbit coupling takes the ground state's largest spin moment from 0.40 to 0.21 μB."]}, "run_times": {"this_property": ["Our DFT code, r²SCAN single point with density of states, 2 runs (18 atoms, 6×6×6 k-mesh, 12×12×12 k-mesh for the density of states, spin-polarised): 2.5 to 2.8 min each on 16 vCPUs (AMD EPYC).", "Of these, the runs added for the analysis of the shells (methods run: r²SCAN) used 44 vCPU-minutes.", "Of these, the runs added for the analysis of the Fermi level (methods run: r²SCAN) used 40 vCPU-minutes.", "A calculation may also rest on runs that weren't added for it."]}}